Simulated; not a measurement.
{"formula": "La2Pd4InGa3", "space_group": "P-4m2", "property": "surface energy and work function", "of": {"face": "(1 1 2)", "termination": "Ga, with Pd at 0.14 Å beneath it as cut"}, "method": {"name": "r²SCAN on a slab", "program": "dft", "known_error": "In our r²SCAN tests, work functions were 0.2 eV too low on average and up to 0.7 (37 faces of 16 crystals), and five elements' mean surface energies within 21% of measurement; compounds' are untested."}, "notes": ["The surface stress is rough: in our test on one face of a metal, it went from 0.8 to 1.9 N/m with the mesh and the thickness.", "The cut breaks 10.5 La–Pd (3.34 to 3.36 Å), 7.9 La–Ga (3.40 to 3.46 Å), 7.9 Pd–Ga (2.53 to 2.67 Å), 2.6 In–Ga (3.15 Å), 2.6 La–In (3.46 Å) and 2.6 Pd–In (2.67 Å) bonds per nm², for the two new faces together.", "The slab is bare and stoichiometric. A learned potential (PET-OMat) chose its cut and starting positions, from which r²SCAN relaxed it. A reconstruction may have been missed, and no other thickness was tried."], "structure": {"cell": {"a": 4.45, "c": 10.295}, "sites": [["La", "2g", 0, 0.5, 0.2424], ["Pd", "1a", 0, 0, 0], ["Pd", "1b", 0.5, 0.5, 0], ["Pd", "2g", 0, 0.5, 0.6425], ["In", "1c", 0.5, 0.5, 0.5], ["Ga", "1d", 0, 0, 0.5], ["Ga", "2g", 0, 0.5, 0.8831]], "relaxed_in": "r²SCAN", "starting_structure": "a calculated one from the Alexandria database", "slab": {"atoms": 40, "thickness_A": 10.7, "surface_cell": {"a": 6.29, "b": 12.07, "gamma": 90.0}}}, "values": {"surface_energy_J_per_m2": 1.01, "work_function_eV": 3.75, "tensile_surface_stress_averaged_over_directions_N_per_m": 0.8, "outer_atoms_move_out_from_slab_middle_A": {"Ga": -0.18}}, "ground_state": {"method": "r²SCAN", "program": "dft", "energy_above_hull_meV_per_atom": 12, "magnetic_order": "none"}, "run_times": {"this_property": ["The learned potential PET-OMat, first guess at the structure, which DFT may not use (10 atoms): 9 s on 4 vCPUs (Intel Xeon).", "The learned potential PET-OMat, screening and relaxations of candidate slabs, 3 runs (at most 112 atoms): from 32 s (1 face) to 4.2 min (13 faces) on 16 vCPUs, summing to 5.3 min.", "r²SCAN relaxation in a fixed cell, 4 runs (cell with vacuum): from 59 s (30 atoms, 36 k-points, 5 steps) to 2.1 min (40 atoms, 18 k-points, 8 steps) on 16 vCPUs (Intel Xeon), summing to 6.2 min.", "r²SCAN single point, 8 runs: from 31 s (10 atoms, 1,183 k-points) to 1.7 min (40 atoms, 91 k-points, cell with vacuum) on 16 vCPUs, summing to 8.0 min.", "Together these used 5.2 vCPU-hours.", "These runs were for 4 cuts of its faces together."]}}